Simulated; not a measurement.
{"formula": "Cu3S2", "space_group": "R32", "property": "magnetic ground state among collinear orders", "method": {"name": "r²SCAN", "program": "dft", "known_error": "On metals with no moment on V to Ni or in an f shell in our tests, it told rightly whether a magnet has a net moment or is an antiferromagnet in 4 of 7, gave moments to 7 of 18 that have no magnetic order, and made weak magnets' moments several times too large. Its competing phases and elements may have used any of our builds. Put on one zero, their energies agreed within 0.13 meV per atom in nine of ten, but about one magnetic run in fifty ended in another state."}, "notes": ["The moments are spins alone, and a site's is that within a sphere whose radius is about 0.4 of its atom's shortest bond."], "caution": "Some of these results are doubtful; see the notes after them.", "structure": {"cell": {"a": 5.935, "c": 7.433}, "sites": [["Cu", "9d", 0.7415, 0, 0], ["S", "6c", 0, 0, 0.2501]], "relaxed_in": "r²SCAN", "starting_structure": "a calculated one from the Alexandria database"}, "values": {"magnetic_order": "ferromagnetic", "kind_of_order_is_decided_in_this_method": true, "net_moment_μB_per_formula_unit": 0.84, "magnetisation_T": 0.13, "site_moments_μB": {"Cu": 0.17, "S": 0.14}, "spin_polarisation_at_fermi_level_percent": -44, "list_of_orders": [{"order": "parallel spins", "energy_meV_per_magnetic_atom": 0}, {"order": "no moments", "energy_meV_per_magnetic_atom": 9.7}]}, "ground_state": {"method": "r²SCAN", "program": "dft", "energy_above_hull_meV_per_atom": 46}, "notes_on_the_results": {"notes": ["By their coarse meshes of k-points, the list's energies can be several meV off.", "The polarisation is averaged over about 0.1 eV, and is negative since it favours the minority spin.", "The crystal lies 46 meV per atom above another structure of this formula, one built by analogy with a form of Cu₃Se₂, in space group P-42_1m.", "DFT often gives a metal weak moments that the real one lacks, so this one's may not be real.", "This is the lowest state found from eight collinear starts. The list's distances and energies, per Cu, are from rougher runs with fewer k-points, on the structure relaxed from parallel spins. With the two compared states relaxed and with the full k-points, the best other state lies 8.7 meV per Cu higher.", "It isn't a half-metal: the majority spin has a gap of 1.26 eV, but the Fermi level lies 0.25 eV below it."]}}